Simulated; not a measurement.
{"formula": "YMnO3", "space_group": "P2_1/m", "property": "magnetic ground state among collinear orders", "method": {"name": "r²SCAN+U (U = 1.7 eV on Mn)", "program": "dft", "known_error": "On oxides and halides with a U in our tests, it told rightly whether a magnet has a net moment or is an antiferromagnet in 158 of 184, missed measured ordered moments by 0.3 μB on average, and gave an order to 10 of 11 that really have none. Its competing phases and elements may have used any of our builds. Put on one zero, their energies agreed within 0.13 meV per atom in nine of ten, but about one magnetic run in fifty ended in another state."}, "notes": ["The moments are spins alone, and a site's is that within a sphere whose radius is about 0.4 of its atom's shortest bond.", "A label such as O2 counts that element's sites, in the structure's order.", "In our tests on oxides, the gap in r²SCAN with a U missed measured ones by 0.5 eV on average, and was about as often too wide as too narrow."], "caution": "Some of these results are doubtful; see the notes after them.", "values": {"magnetic_order": "antiferromagnetic", "kind_of_order_is_decided_in_this_method": true, "net_moment_μB_per_formula_unit": 0.0, "site_moments_μB": {"Mn": [3.25, -3.25], "O2": [0.06, -0.06]}, "list_of_orders": [{"order": "the ground state's order (spins opposed in all of the Mn–Mn pairs at 3.23 Å, none at 3.72 Å, all at 3.91 Å and none at 5.78 Å)", "energy_meV_per_magnetic_atom": -11.4}, {"order": "spins opposed in all of the Mn–Mn pairs at 3.23 Å, none at 3.72 Å, all at 3.91 Å and all at 5.78 Å", "energy_meV_per_magnetic_atom": -10.7}, {"order": "spins opposed in all of the Mn–Mn pairs at 3.23 Å, none at 3.72 Å, none at 3.91 Å and none at 5.78 Å", "energy_meV_per_magnetic_atom": -9.4}, {"order": "spins opposed in all of the Mn–Mn pairs at 3.23 Å, none at 3.72 Å, none at 3.91 Å and all at 5.78 Å", "energy_meV_per_magnetic_atom": -9.3}, {"order": "parallel spins", "energy_meV_per_magnetic_atom": 0}, {"order": "spins opposed in half of the Mn–Mn pairs at 3.23 Å, all at 3.72 Å, half at 3.91 Å and all at 5.78 Å", "energy_meV_per_magnetic_atom": 25}]}, "measured": ["Measured on YMnO3 (hexagonal, P63cm): saturation moment per atom 0.04 μB (in a saturating field, average per Mn over oxygen-deficient strained film on Al2O3 with coexisting ferromagnetic and antiferromagnetic regions, SQUID magnetometry)."], "structure": {"cell": {"a": 5.792, "b": 3.716, "c": 6.079, "beta": 103.9}, "sites": [["Y", "2e", 0.0403, 0.25, 0.2543], ["Mn", "2e", 0.4932, 0.25, 0.716], ["O", "2e", 0.1579, 0.25, 0.6443], ["O", "2e", 0.4709, 0.25, 0.333], ["O", "2e", 0.8121, 0.25, 0.8939]], "relaxed_in": "r²SCAN+U (U = 1.7 eV on Mn)", "starting_structure": "a calculated one from the Alexandria database"}, "ground_state": {"method": "r²SCAN+U", "program": "dft", "energy_above_hull_meV_per_atom": 41}, "notes_on_the_results": {"notes": ["By their coarse meshes of k-points, the list's energies can be several meV off.", "The crystal lies 41 meV per atom above another structure of this formula, a measured one (COD 2011820) in space group P6_3cm.", "Spins are opposed in all of the Mn–Mn pairs at 3.23 Å and in none at 3.72 Å. The spins form alternating (001) layers, 2.5 to 3.4 Å apart. The pairs that O bridges at over 140° are Mn–O–Mn at 3.72 Å (156°), all parallel.", "This is the lowest state found from 12 collinear starts. The list's distances and energies, per Mn, are from rougher runs with fewer k-points, on the structure relaxed from parallel spins. With the two compared states relaxed and with the full k-points, this state lies 11.6 meV per Mn below parallel spins. The list leaves out further states, from −5.1 up.", "The electrons with a U may settle in several states, and this is the lowest that a search found in this cell."]}}